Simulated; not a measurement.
{"formula": "Y3TiFe8", "space_group": "R3m", "property": "magnetic ground state among collinear orders", "method": {"name": "r²SCAN", "program": "dft", "known_error": "On metals of V to Ni other than oxides and halides in our tests, it told rightly whether a magnet has a net moment or is an antiferromagnet in 82 of 96, made strong magnets' net moments 14% too large on average, and gave moments to 13 of 22 that have no magnetic order. Its competing phases and elements may have used any of our builds. Put on one zero, their energies agreed within 0.13 meV per atom in nine of ten, but about one magnetic run in fifty ended in another state."}, "notes": ["The moments are spins alone, and a site's is that within a sphere whose radius is about 0.4 of its atom's shortest bond.", "A label such as Y1 counts that element's sites, in the structure's order.", "Moments that are too large can reverse the polarisation's sign, as they do in iron.", "r²SCAN puts the magnetic metals Cr, Fe and Co too low in energy beside many of their compounds, so one that has been made can seem unstable, most of all where that element is among its competing phases.", "In our tests r²SCAN made most magnetic metals' net moments too large, a few by over half. A weak moment can be several times too large, and even a large one may not be real."], "caution": "Some of these results are doubtful; see the notes after them.", "structure": {"cell": {"a": 5.12, "c": 25.075}, "sites": [["Y", "3a", 0, 0, 0], ["Y", "3a", 0, 0, 0.1264], ["Y", "3a", 0, 0, 0.5038], ["Ti", "3a", 0, 0, 0.6276], ["Fe", "3a", 0, 0, 0.3137], ["Fe", "3a", 0, 0, 0.8142], ["Fe", "9b", 0.1663, 0.8337, 0.8994], ["Fe", "9b", 0.1679, 0.8321, 0.3949]], "relaxed_in": "r²SCAN", "starting_structure": "a calculated one from the Alexandria database"}, "values": {"magnetic_order": "ferrimagnetic", "kind_of_order_is_decided_in_this_method": true, "net_moment_μB_per_formula_unit": 13.88, "magnetisation_T": 0.85, "site_moments_μB": {"Y1": -0.46, "Y2": -0.56, "Y3": -0.54, "Ti": -1.65, "Fe1": 2.58, "Fe2": 2.57, "Fe3": 2.6, "Fe4": 2.58}, "spin_polarisation_at_fermi_level_percent": -39, "list_of_orders": [{"order": "the ground state's order (spins opposed in none of the Fe1–Fe3 pairs at 2.51 Å, none of the Fe1–Fe4 pairs at 2.52 Å, none of the Fe2–Fe3 pairs at 2.60 Å, none of the Fe2–Fe4 pairs at 2.61 Å and all of the Fe4–Ti pairs at 2.92 Å)", "energy_meV_per_magnetic_atom": 0}, {"order": "spins opposed in none of the Fe1–Fe3 pairs at 2.51 Å, none of the Fe1–Fe4 pairs at 2.52 Å, none of the Fe2–Fe3 pairs at 2.60 Å, all of the Fe2–Fe4 pairs at 2.61 Å and all of the Fe4–Ti pairs at 2.92 Å", "energy_meV_per_magnetic_atom": 68}, {"order": "spins opposed in none of the Fe1–Fe3 pairs at 2.51 Å, none of the Fe1–Fe4 pairs at 2.52 Å, all of the Fe2–Fe3 pairs at 2.60 Å, none of the Fe2–Fe4 pairs at 2.61 Å and all of the Fe4–Ti pairs at 2.92 Å", "energy_meV_per_magnetic_atom": 77}, {"order": "spins opposed in all of the Fe1–Fe3 pairs at 2.51 Å, none of the Fe1–Fe4 pairs at 2.52 Å, none of the Fe2–Fe3 pairs at 2.60 Å, none of the Fe2–Fe4 pairs at 2.61 Å and none of the Fe4–Ti pairs at 2.92 Å (0.5 μB on Ti)", "energy_meV_per_magnetic_atom": 101}]}, "ground_state": {"method": "r²SCAN", "program": "dft", "energy_above_hull_meV_per_atom": 47}, "notes_on_the_results": {"notes": ["By their coarse meshes of k-points, the list's energies can be several meV off.", "The polarisation is averaged over about 0.1 eV, and is negative since it favours the minority spin.", "Spins are parallel out to 2.61 Å, and opposed in all of the Fe4–Ti pairs at 2.92 Å and in all of the Fe3–Ti pairs at 2.99 Å.", "This is the lowest state found from 67 collinear starts. The list's distances and energies, per Ti or Fe atom, are from rougher runs with fewer k-points, on the structure relaxed from parallel spins. Some spins of a parallel start turned over by themselves, so there is no relaxed parallel state to compare with. The list leaves out further states, from +90 up."]}}